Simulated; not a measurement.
{"material": "amorphous SiO₂/largely crystalline HfO₂ with an oxide layer of 75% Sm and 25% Al", "family": "dipole layers between amorphous silica and largely crystalline hafnia", "design": {"dopant": "Sm", "codopant": "Al", "share": 25}, "added_cations_1e14_per_cm2": {"Al": 1.81, "Sm": 5.44}, "method": "Learned potentials made this structure. NEP89 quenched the two films, and PET-MAD relaxed them, and then, with every mass set to 25 u, melted the middle of the stack at 5000 K, held it at 3200 K for 4.5 ps, cooled it to 1400 K in 9 ps and then to 100 K, and relaxed it. r²SCAN in our DFT code at 500 eV (PAW, Γ point, dipole correction) then relaxed it for up to 12 steps, towards 0.12 eV/Å. Atoms tagged 0 stayed where the potentials put them, and those tagged 2 moved as one body. The undoped stacks' and crystalline oxides' values were calculated beforehand in our DFT code, with the same PAW files. A threshold shift is the vacuum step of a blank, which is the same stack with a layer of HfO₂, less this stack's. The learned potential is poor for open 4f shells, so it melted Y in place of Sm, and only the DFT relaxation tells the two apart. There Sm is trivalent, with its 4f electrons held in the core, so their levels are left out of the gap.", "check_against_measurements": "This method missed its check: for six elements, differences between mean shifts were 0.32 V off, where 0.25 was allowed and predicting no change gives 0.44. That supports a large change's direction, and not its size. The other quantities are unchecked. Measured with Al alone, in other stacks: +40 mV for each 10¹⁴/cm² (Suarez-Segovia et al., IEEE Electron Device Letters), and +0.12 V for 0.56 nm of its oxide (Zheng et al., IEEE Transactions on Electron Devices, 2022). No measured shift was compared for Sm.", "limits": "There is no silicon channel, gate metal or fixed charge, and the layer was put at the interface by hand. The potentials have no explicit long-range electrostatics. PET-MAD's energies favour large dipoles more than r²SCAN's do, so it probably exaggerates differences between layers. The slab's free faces can set its gap. The melt's height is fixed by an assumed volume for each oxide, which the added thickness mostly repeats.", "note": "This is one small glass. Its step scatters from glass to glass by 0.6 to 1.2 V, depending on the layer, so only the mean of many is a prediction. A state's shares are as our DFT code divides it among the atoms, and another division would give other shares.", "caution": "Some of these results are doubtful; see the notes after them.", "zero_of_the_shifts": "The blank only adds HfO₂ to HfO₂, which should shift nothing, yet its vacuum step lies 0.26 ± 0.05 V from that of the stack with no layer, for an unknown cause. So the zero of these shifts is unsure by about that much, and those from the blank were mostly more negative than the measured ones.", "threshold_shift_of_all_cells_V": {"mean": -0.41, "standard_error": 0.08, "cells": 128, "mean_from_the_stack_with_no_layer": -0.145}, "r2SCAN": {"vacuum_step_hafnia_less_silica_eV": -0.217, "slab_gap_eV": 4.007, "highest_filled_state_shares": {"Si": 0.0, "O": 0.96, "Hf": 0.04, "Sm": 0.0, "Al": 0.0}, "lowest_empty_state_shares": {"Si": 0.02, "O": 0.57, "Hf": 0.32, "Sm": 0.08, "Al": 0.01}, "threshold_shift_V": -1.291, "largest_force_left_eV_per_angstrom": 0.073, "dopants": {"Al": {"effective_coordination_number": 3.88, "oxygen_bond_angstrom": 1.749, "share_of_its_oxygens_on_Si": 0.62, "share_of_its_oxygens_on_Hf": 0.38}, "Sm": {"effective_coordination_number": 5.96, "oxygen_bond_angstrom": 2.359, "share_of_its_oxygens_on_Si": 0.33, "share_of_its_oxygens_on_Hf": 0.78}}, "Si_O_Si_bridges": 43, "oxygens_on_one_Si": 10, "O_O_bonds": 0}, "structure_from_the_learned_potentials": {"cell_angstrom": [10.5, 10.5, 29.0], "elements": "Si O O O O O O Si O Si O O Si O Si Si O O O O O O O Si O Si Si Si O Si O O Si O Si O O O Si Si O O O O O O Si Si O O O O O O Si Si O O O O O Si Si O O O O Si O Si O Si O Hf Hf O Hf Hf Hf O O Hf Hf O O Hf Hf O Hf O O O O O O O Hf O Hf Hf O O O Hf O O O O O O Hf O O Hf O O O Hf O O O Hf O O O Hf O Hf O O O O O O O Hf Hf O Hf Hf O O O O O Sm O O Al Al O Sm Sm O O O Sm Sm O O O O O Sm", "tags": "00010101010100010110011010101001110000010110100111100011001011001011111012222121222122121121212221111221221122111111122222211221112121211221211111111111111111111111", "positions_angstrom": [[4.192, 7.309, 6.15], [10.113, 2.678, 6.826], [5.676, 0.878, 5.028], [4.519, 4.655, 12.029], [7.445, 2.252, 6.534], [4.179, 7.308, 12.042], [2.158, 2.069, 6.305], [4.412, 8.785, 11.369], [2.629, 6.923, 5.923], [10.22, 4.53, 11.766], [1.363, 6.406, 8.251], [2.502, 5.836, 10.671], [7.486, 5.762, 8.484], [6.693, 7.176, 8.371], [5.198, 10.013, 5.847], [8.75, 0.276, 9.648], [8.448, 8.192, 6.284], [7.736, 5.704, 10.108], [8.89, 8.012, 11.341], [10.499, 6.681, 5.883], [5.989, 3.708, 5.16], [3.4, 3.148, 10.321], [0.767, 7.719, 10.407], [3.377, 1.341, 7.1], [2.442, 9.336, 18.096], [1.363, 6.176, 6.623], [8.576, 2.008, 12.174], [5.959, 2.256, 5.91], [5.128, 9.718, 12.566], [1.162, 3.162, 6.986], [6.44, 9.789, 6.868], [8.985, 5.495, 12.321], [1.196, 6.274, 9.847], [10.156, 10.066, 10.066], [8.837, 1.728, 7.131], [5.156, 6.067, 5.791], [8.263, 9.516, 8.687], [6.666, 4.734, 7.53], [5.213, 7.354, 8.988], [1.751, 3.893, 13.953], [4.788, 8.552, 5.244], [4.749, 1.803, 12.034], [4.866, 6.008, 9.795], [4.737, 2.256, 7.01], [8.146, 0.851, 11.056], [1.644, 3.34, 8.542], [6.424, 5.077, 5.936], [4.379, 0.639, 13.12], [5.049, 1.137, 14.489], [2.766, 0.362, 13.106], [0.846, 4.752, 12.906], [8.926, 6.031, 7.801], [8.643, 1.626, 8.738], [3.774, 10.405, 6.516], [3.887, 3.16, 11.856], [8.071, 6.597, 11.443], [4.245, 7.67, 7.748], [7.83, 5.786, 5.436], [5.361, 8.557, 10.077], [1.404, 4.589, 6.3], [0.568, 9.57, 12.321], [10.301, 8.804, 11.076], [8.938, 6.659, 6.29], [8.978, 0.225, 6.518], [9.743, 3.012, 11.576], [2.813, 1.052, 8.598], [0.103, 5.168, 10.333], [2.28, 2.235, 9.586], [1.51, 1.466, 10.763], [4.019, 5.934, 11.174], [6.903, 6.793, 12.537], [8.029, 9.513, 7.076], [5.953, 4.217, 14.636], [9.499, 1.41, 23.545], [4.252, 9.243, 22.444], [0.753, 7.804, 23.969], [6.0, 1.408, 23.546], [2.448, 3.362, 19.156], [9.499, 6.659, 23.544], [0.657, 2.558, 17.854], [2.501, 8.126, 22.152], [7.749, 9.246, 22.447], [2.501, 6.656, 23.541], [3.643, 6.827, 19.189], [0.747, 5.363, 23.911], [0.75, 3.992, 22.443], [9.458, 4.81, 19.796], [7.745, 5.366, 23.918], [1.274, 0.613, 17.626], [6.045, 4.81, 18.299], [7.752, 2.558, 23.971], [7.597, 6.772, 15.187], [6.001, 2.878, 22.156], [0.778, 8.664, 20.343], [7.752, 7.807, 23.972], [4.25, 7.804, 23.97], [7.749, 3.996, 22.446], [2.338, 7.131, 16.41], [8.465, 0.062, 17.102], [6.106, 9.544, 19.503], [7.866, 9.268, 20.407], [2.501, 2.876, 22.15], [4.248, 2.555, 23.97], [7.486, 5.204, 13.957], [7.746, 0.117, 23.92], [9.488, 0.157, 21.96], [7.32, 10.254, 15.465], [4.462, 9.078, 15.313], [0.753, 2.554, 23.969], [2.496, 0.152, 21.959], [2.664, 8.416, 19.802], [9.272, 6.655, 19.163], [4.297, 9.36, 20.364], [9.948, 3.442, 16.415], [2.293, 0.654, 15.924], [5.598, 2.584, 16.952], [10.06, 10.323, 18.56], [0.751, 9.242, 22.443], [9.499, 8.131, 22.156], [5.996, 0.156, 21.96], [0.747, 0.114, 23.913], [4.25, 3.994, 22.443], [2.497, 5.402, 21.958], [7.06, 0.832, 18.71], [5.339, 6.667, 16.532], [6.001, 6.656, 23.545], [5.994, 5.405, 21.958], [5.251, 5.787, 19.85], [8.656, 4.286, 17.959], [6.302, 7.406, 19.276], [4.251, 0.113, 23.915], [7.373, 2.952, 12.694], [6.002, 8.129, 22.156], [4.097, 4.067, 20.202], [9.488, 5.406, 21.959], [7.084, 2.893, 18.351], [9.456, 8.652, 19.508], [9.5, 2.88, 22.156], [2.501, 1.407, 23.543], [3.964, 8.035, 16.885], [4.25, 5.362, 23.914], [2.803, 4.532, 17.621], [7.754, 3.855, 20.264], [0.769, 4.048, 20.191], [2.756, 3.043, 13.019], [4.704, 4.557, 16.32], [3.088, 9.457, 10.824], [8.25, 2.129, 16.813], [1.837, 5.519, 16.452], [1.94, 10.482, 11.552], [10.215, 0.379, 16.122], [7.123, 2.114, 14.742], [6.347, 8.556, 14.457], [8.642, 3.958, 14.938], [9.106, 1.243, 13.512], [0.169, 5.225, 16.571], [4.367, 0.708, 16.591], [0.712, 0.683, 14.268], [0.784, 2.882, 14.791], [2.619, 4.77, 15.001], [8.21, 8.665, 17.765], [2.974, 1.572, 18.491], [5.178, 9.539, 17.778], [7.516, 6.58, 17.464]]}, "structure_after_r2SCAN": {"cell_angstrom": [10.5, 10.5, 29.0], "elements": "Si O O O O O O Si O Si O O Si O Si Si O O O O O O O Si O Si Si Si O Si O O Si O Si O O O Si Si O O O O O O Si Si O O O O O O Si Si O O O O O Si Si O O O O Si O Si O Si O Hf Hf O Hf Hf Hf O O Hf Hf O O Hf Hf O Hf O O O O O O O Hf O Hf Hf O O O Hf O O O O O O Hf O O Hf O O O Hf O O O Hf O O O Hf O Hf O O O O O O O Hf Hf O Hf Hf O O O O O Sm O O Al Al O Sm Sm O O O Sm Sm O O O O O Sm", "tags": "00010101010100010110011010101001110000010110100111100011001011001011111012222121222122121121212221111221221122111111122222211221112121211221211111111111111111111111", "positions_angstrom": [[4.192, 7.309, 6.15], [10.113, 2.678, 6.826], [5.676, 0.878, 5.028], [4.424, 4.591, 12.024], [7.445, 2.252, 6.534], [4.072, 7.241, 12.012], [2.158, 2.069, 6.305], [4.234, 8.724, 11.322], [2.629, 6.923, 5.923], [10.094, 4.361, 11.728], [1.363, 6.406, 8.251], [2.425, 5.771, 10.645], [7.486, 5.762, 8.484], [6.693, 7.176, 8.371], [5.198, 10.013, 5.847], [8.689, 0.269, 9.653], [8.448, 8.192, 6.284], [7.683, 5.592, 10.085], [8.694, 7.871, 11.378], [10.499, 6.681, 5.883], [5.989, 3.708, 5.16], [3.314, 3.054, 10.39], [0.532, 7.558, 10.358], [3.377, 1.341, 7.1], [2.164, 8.896, 18.141], [1.363, 6.176, 6.623], [8.385, 1.888, 12.155], [5.959, 2.256, 5.91], [4.883, 9.628, 12.546], [1.162, 3.162, 6.986], [6.44, 9.789, 6.868], [8.87, 5.318, 12.302], [1.099, 6.151, 9.828], [10.043, 9.997, 10.166], [8.837, 1.728, 7.131], [5.156, 6.067, 5.791], [8.263, 9.516, 8.687], [6.666, 4.734, 7.53], [5.213, 7.354, 8.988], [1.505, 3.638, 13.974], [4.788, 8.552, 5.244], [4.642, 1.721, 12.134], [4.825, 5.998, 9.78], [4.737, 2.256, 7.01], [7.943, 0.793, 10.992], [1.644, 3.34, 8.542], [6.424, 5.077, 5.936], [4.116, 0.511, 13.112], [4.666, 0.864, 14.559], [2.517, 0.271, 12.99], [0.681, 4.538, 12.902], [8.926, 6.031, 7.801], [8.643, 1.626, 8.738], [3.774, 10.405, 6.516], [3.792, 3.085, 11.928], [7.935, 6.419, 11.477], [4.245, 7.67, 7.748], [7.83, 5.786, 5.436], [5.268, 8.554, 10.08], [1.404, 4.589, 6.3], [0.431, 9.34, 12.305], [10.106, 8.637, 11.078], [8.938, 6.659, 6.29], [8.978, 0.225, 6.518], [9.593, 2.844, 11.564], [2.813, 1.052, 8.598], [0.051, 4.986, 10.304], [2.214, 2.195, 9.586], [1.357, 1.384, 10.666], [3.947, 5.864, 11.139], [6.708, 6.502, 12.502], [8.029, 9.513, 7.076], [5.658, 3.862, 14.569], [9.14, 0.74, 23.575], [3.892, 8.573, 22.474], [0.393, 7.134, 23.998], [5.641, 0.738, 23.576], [2.1, 2.86, 19.22], [9.14, 5.989, 23.574], [0.326, 2.067, 17.841], [2.142, 7.456, 22.182], [7.39, 8.576, 22.477], [2.141, 5.986, 23.571], [3.297, 6.256, 19.28], [0.388, 4.693, 23.941], [0.391, 3.322, 22.472], [9.112, 4.276, 19.865], [7.386, 4.696, 23.948], [0.918, 0.122, 17.658], [5.711, 4.319, 18.324], [7.392, 1.888, 24.001], [7.33, 6.319, 15.137], [5.641, 2.208, 22.186], [0.429, 8.095, 20.366], [7.392, 7.137, 24.002], [3.89, 7.134, 24.0], [7.39, 3.326, 22.475], [1.924, 6.713, 16.638], [8.127, -0.432, 17.138], [5.756, 8.961, 19.563], [7.515, 8.686, 20.436], [2.141, 2.206, 22.18], [3.889, 1.885, 24.0], [7.224, 4.773, 13.864], [7.386, -0.554, 23.95], [9.129, -0.513, 21.99], [6.946, 9.825, 15.503], [3.999, 8.678, 15.31], [0.393, 1.884, 23.999], [2.136, -0.518, 21.989], [2.305, 7.869, 19.804], [8.966, 6.127, 19.254], [3.953, 8.748, 20.397], [9.645, 3.007, 16.447], [1.95, 0.238, 15.966], [5.372, 2.161, 16.92], [9.718, 9.843, 18.607], [0.392, 8.572, 22.473], [9.14, 7.46, 22.186], [5.636, -0.515, 21.99], [0.388, -0.557, 23.943], [3.891, 3.323, 22.473], [2.138, 4.732, 21.988], [6.692, 0.317, 18.696], [5.025, 6.299, 16.431], [5.641, 5.986, 23.574], [5.635, 4.735, 21.988], [4.925, 5.236, 19.908], [8.337, 3.772, 18.005], [5.953, 6.86, 19.312], [3.891, -0.557, 23.945], [7.217, 2.881, 12.65], [5.642, 7.459, 22.186], [3.777, 3.489, 20.225], [9.129, 4.736, 21.989], [6.783, 2.384, 18.383], [9.119, 8.142, 19.526], [9.141, 2.21, 22.186], [2.141, 0.737, 23.573], [3.611, 7.615, 16.875], [3.891, 4.692, 23.944], [2.41, 4.044, 17.695], [7.404, 3.272, 20.285], [0.393, 3.456, 20.226], [2.656, 2.949, 13.073], [4.357, 4.134, 16.311], [2.887, 9.329, 10.746], [7.992, 1.646, 16.848], [1.46, 5.101, 16.603], [1.709, 10.364, 11.444], [9.87, -0.13, 16.141], [6.824, 1.723, 14.773], [5.968, 8.055, 14.474], [8.324, 3.602, 15.015], [8.812, 1.021, 13.459], [-0.208, 4.804, 16.695], [4.072, 0.266, 16.708], [0.436, 0.286, 14.272], [0.528, 2.578, 14.738], [2.263, 4.503, 15.1], [7.922, 8.155, 17.782], [2.627, 1.085, 18.543], [4.884, 8.966, 17.811], [7.285, 6.012, 17.43]]}, "notes_on_the_results": {"known_limit": "Where our DFT code holds a lanthanide's 4f shell in the core, it uses pslibrary's PAW files with an added f projector. That projector was set by agreement with VASP, so a repeat in VASP isn't wholly independent. "}, "run_times": ["melt and quench of 2 cells with the learned potential PET-MAD, 64 runs (164 atoms): 2,030 to 4,439 s each on 4 vCPUs (AMD EPYC, Intel Xeon).", "r²SCAN relaxation in our DFT code, 128 runs (164 atoms): 111 to 1,265 s each on 16 vCPUs (AMD EPYC, Intel Xeon).", "HSE06 single point in our DFT code, 4 runs (164 atoms): 467 to 897 s each on 16 vCPUs (AMD EPYC, Intel Xeon)."]}